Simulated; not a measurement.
{"formula": "NaPb2PuCl8", "space_group": "P2/m", "property": "electric field gradients and quadrupole couplings", "method": {"name": "r²SCAN+U (U = 1 eV on Pu)", "program": "dft", "known_error": "In our tests on 74 crystals, none a known magnet or with a U, 83 quadrupole couplings lay typically 10% from the measured ones, but small ones can be far off, and in four salts with nearly degenerate d orbitals Fe's Mössbauer splittings were mostly 1.6 to 3 times too large."}, "notes": ["The gradients are for atoms at rest. Vzz is the tensor's principal value of largest size. A coupling is the size of eQVzz/h, for the isotope's tabulated quadrupole moment Q (Stone, IAEA, INDC(NDS)-0833, 2021). A site's number counts its element's sites in the structure's order.", "Spin–orbit coupling is left out, which can move the gradients at and beside Pb and Pu. In our tests it moved some heavy elements' by next to nothing, and Bi's in Bi₂Se₃ by over half.", "We haven't compared a gradient at Pb with measurement, so the known error doesn't cover it.", "The gradients are those of the magnetic state, whose order, uneven filling of the orbitals or slight distortion can give a site a gradient or an asymmetry that the structure's symmetry forbids. Where it makes a site's atoms differ, the largest is given. An NQR line leaves out the hyperfine field of that order, which would split it.", "The remaining notes are on the crystal's structure and ground state.", "With spin–orbit coupling a gap in r²SCAN+U is usually too narrow, so it needn't be nearer the real one than the gap without.", "r²SCAN+U can choose the wrong magnetic order, or give one to a crystal that really has none."], "caution": "The crystal's structure or ground state is in some doubt; see the notes after the results.", "values": {"sites": {"Na": {"Vzz_1e21_V_per_m2": 0.29, "asymmetry": 0.16, "isotope": "23Na", "quadrupole_coupling_size_MHz": 0.719, "highest_NQR_line_MHz": 0.361}, "Pb": {"Vzz_1e21_V_per_m2": -7.44, "asymmetry": 0.41}, "Pu": {"Vzz_1e21_V_per_m2": null}, "Cl1": {"Vzz_1e21_V_per_m2": -7.53, "asymmetry": 0.06, "Vzz_axis": "at 88° to its shortest bond (to Pb)", "isotope": "35Cl", "quadrupole_coupling_size_MHz": 14.9, "highest_NQR_line_MHz": 7.44}, "Cl2": {"Vzz_1e21_V_per_m2": -5.75, "asymmetry": 0.72, "Vzz_axis": "at 81° to its shortest bond (to Pu)", "isotope": "35Cl", "quadrupole_coupling_size_MHz": 11.4, "highest_NQR_line_MHz": 6.15}, "Cl3": {"Vzz_1e21_V_per_m2": 5.88, "asymmetry": 0.73, "Vzz_axis": "at 31° to its shortest bond (to Pu)", "isotope": "35Cl", "quadrupole_coupling_size_MHz": 11.6, "highest_NQR_line_MHz": 6.3}}}, "structure": {"cell": {"a": 6.451, "b": 8.656, "c": 6.66, "beta": 90.27}, "sites": [["Na", "1a", 0, 0, 0], ["Pb", "2l", 0.5, 0.2394, 0.5], ["Pu", "1b", 0, 0.5, 0], ["Cl", "2m", 0.2628, 0, 0.6632], ["Cl", "2n", 0.2439, 0.5, 0.6657], ["Cl", "4o", 0.2289, 0.258, 0.15]], "relaxed_in": "r²SCAN+U (U = 1 eV on Pu)", "starting_structure": "a calculated one from the Alexandria database"}, "ground_state": {"method": "r²SCAN+U", "program": "dft", "energy_above_hull_meV_per_atom": 37, "magnetic_order": "ferromagnetic", "kind_of_order_is_decided_in_this_method": false}, "notes_on_the_results": {"notes": ["In 10²¹ V/m², Vzz comes out as +18.9 (asymmetry 0.43) at Pu. That isn't given as a value, since the f shell may be partly filled, and this calculation can't be relied on for which of its orbitals are filled.", "By Löwdin's projections, Cl1's p orbital along the axis of Vzz holds 1.94 electrons, and the two across it 1.79 each on average; Cl2's p orbital along the axis of Vzz holds 1.89 electrons, and the two across it 1.78 each on average; Cl3's p orbital along the axis of Vzz holds 1.74 electrons, and the two across it 1.88 each on average. These counts move charge from anions to cations, so they compare only between sites with like neighbours, and to about 0.03 electron. In our tests an imbalance of under 0.2 electron followed the gradient poorly.", "The remaining notes are on the crystal's structure and ground state.", "The ground state's moments on plutonium are the spins alone, without the orbital moments that spin–orbit coupling brings. The real moments on plutonium, and their order, may be quite different, or they may vanish.", "The magnetic order is undecided, since the lowest states are too close to rank with confidence.", "The electrons with a U may settle in several states, and this is the lowest that a search found in this cell."]}, "run_times": {"this_property": ["r²SCAN+U single point with electric field gradients (12 atoms, 108 k-points, spin-polarised): 55 s on 16 vCPUs (Intel Xeon).", "r²SCAN+U single point (12 atoms, 108 k-points, spin-polarised): 41 s on 16 vCPUs (Intel Xeon).", "Together these used 26 vCPU-minutes."]}}